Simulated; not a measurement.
{"material": "Au₅Sn on 6H-SiC(0001)", "family": "contacts to silicon carbide", "design": {"semiconductor": "6H-SiC", "face": "(0001)", "contact": "Au5Sn"}, "name": "Au₅Sn on 6H-SiC(0001)", "semiconductor": "6H-SiC", "semiconductor_face": "(0001)", "contact": "Au5Sn", "contact_structure": "relaxed from COD 1510571", "contact_space_group": "R32", "spin": "none, so any magnetic order is left out", "terminating_element": null, "segregated_element": null, "method": "Periodic cells of alternating semiconductor and contact, each with two interfaces and its own orientation of the contact, which takes the strain. The learned potential PET-MAD chose each cell's endings and arrangement. Our DFT code then relaxed all but the semiconductor's middle in r²SCAN (PAW, 480 eV). A barrier joins r²SCAN's Fermi level to the bulk's HSE06 band edges through the electrostatic potential in that middle, with spin–orbit coupling in the valence edge. It is the named face's, and the interface energy is the mean of that face's and the opposite one's. The interface energy is against the bulk semiconductor and the strained contact, whose strain energy is the learned potential's, at the chemical potentials given, and against the pure element for any added atoms. A relaxation has settled once its forces are under 0.12 eV/Å and the next step promises under 0.03 eV, or once they are under 0.35 eV/Å and two steps have gained under 0.03 eV.", "check_against_measurements": {"summary": "This method failed its comparison with measurements on such contacts. Against 8 published barriers of cleanly laid or reacted contacts on bare 6H-SiC, it was 0.39 eV off (root mean square), and 0.18 eV too high on average. Seven more, on oxygen-covered 3C-SiC, were 0.71 eV too low. Over all 15, the difference between two contacts was 0.51 eV off, which is worse than the 0.41 eV of predicting none, and had the right sign in only 12 of 23 pairs that differ by 0.2 eV or more. Most compounds, and interface energies, are unchecked. The calculated gaps are 0.11 to 0.14 eV under the measured ones in Hara's thesis (Kyoto University). So these values are this method's, and aren't known to be a real contact's.", "properties": {}}, "notes": ["with one cell, the barrier is that of the arrangement found, and another search could give a different one", "on this polar face the barrier is rough, as the potential's slope in the semiconductor's middle is followed in a straight line to the face", "every interface is clean and at 0 K; the search lets the outer 3 to 4 Å of each crystal mix, which for a reactive metal can take up most or all of the contact, as that may be only 11 Å thick", "the search is short and can miss the lowest arrangement, and the barriers have no image lowering or band bending", "the k-mesh is shifted to leave out the zone's centre, so states at a band's very edge aren't sampled; a negative barrier means that the Fermi level lies in the band, and its size is rough", "VASP supplied the band edges' small steps from the k-mesh to the true extrema, and the spin–orbit shift", "the search could add or remove outer atoms, so the element that meets the contact needn't be the one that usually ends this face"], "electron_barrier_eV": 1.17, "hole_barrier_eV": 1.74, "hse06_band_gap_eV": 2.91, "interface_energy_J_per_m2": 1.23, "values_are": "means over the cells", "cells_without_a_result": 0, "barrier_standard_error_eV": 0.27, "barrier_standard_error_is": "from the 0.27 eV by which such a contact's cells usually scatter", "chemical_potentials_against_the_elements_eV": {"Si": -0.36, "C": -0.36, "Au": -0.02, "Sn": -0.09}, "cells": [{"contact_face": "(0001)", "contact_strains_percent": [4.0, 4.0], "area_angstrom2": 24.6, "formula": "C27Au17Si27Sn4", "electron_barrier_eV": 1.17, "hole_barrier_eV": 1.74, "interface_energy_J_per_m2": 1.23, "rough_electron_barrier_at_the_opposite_face_eV": 2.3, "k_mesh": [6, 6, 1], "largest_force_eV_per_angstrom": 0.067, "relaxation_settled": true, "thickest_mixed_layer_angstrom": 0.0, "contact_atoms": 21, "contact_atoms_over_3.6_angstrom_from_the_semiconductors": 15, "structure_from_the_learned_potential": {"lattice_angstrom": [[0.0, 5.329, 0.0], [-4.615, -2.664, 0.0], [1.556, 0.878, 39.312]], "species": ["Au", "Au", "Au", "Sn", "Au", "Au", "C", "C", "C", "Si", "Si", "Si", "C", "C", "C", "Si", "Si", "Si", "C", "C", "C", "Si", "Si", "Si", "C", "C", "C", "Si", "Si", "Si", "C", "C", "C", "Si", "Si", "Si", "C", "C", "C", "Si", "Si", "Si", "C", "C", "C", "Si", "Si", "Si", "C", "C", "C", "Si", "Si", "Si", "C", "C", "C", "Si", "Si", "Si", "Au", "Au", "Sn", "Au", "Au", "Au", "Au", "Sn", "Au", "Au", "Au", "Au", "Au", "Sn", "Au"], "cartesian_positions_angstrom": [[-4.55, -0.878, -14.825], [-3.115, 1.824, -14.824], [-1.563, 4.384, -14.818], [-1.541, 0.889, -12.544], [-4.615, 0.886, -12.524], [-3.078, -1.778, -12.506], [-4.616, 0.886, -10.353], [-3.078, 3.551, -10.343], [-1.539, 0.886, -10.339], [-1.539, 4.424, -9.786], [-3.09, 1.78, -9.786], [-4.605, -0.882, -9.786], [-1.539, -0.888, -7.868], [-3.077, 1.775, -7.868], [-0.002, 1.775, -7.868], [-1.54, 2.663, -7.249], [-4.617, -2.665, -7.249], [-3.078, -0.001, -7.249], [-3.078, -0.001, -5.342], [-0.001, -0.0, -5.342], [-1.54, 2.664, -5.342], [-0.001, 1.776, -4.727], [-1.539, 4.441, -4.727], [-3.077, 1.776, -4.727], [0.0, 1.776, -2.831], [-1.538, 4.441, -2.831], [-3.077, 1.776, -2.831], [-1.538, 0.888, -2.204], [-3.077, -1.776, -2.204], [0.0, 3.553, -2.204], [-1.538, 0.888, -0.317], [-3.077, -1.776, -0.317], [0.0, 3.553, -0.317], [-3.077, 0.0, 0.314], [0.0, 0.0, 0.314], [-1.538, 2.664, 0.314], [-3.077, 0.0, 2.206], [0.0, 0.0, 2.206], [-1.538, 2.664, 2.206], [-1.538, 0.888, 2.831], [-3.077, -1.776, 2.831], [0.0, 3.553, 2.831], [-1.538, 0.888, 4.722], [-3.076, -1.776, 4.722], [0.0, 3.553, 4.722], [-0.0, 1.776, 5.347], [-1.538, 4.441, 5.346], [-3.076, 1.776, 5.347], [-1.538, 4.442, 7.239], [-3.078, 1.778, 7.24], [-4.615, -0.886, 7.242], [-4.616, 2.663, 7.867], [-1.542, 2.669, 7.867], [-3.073, 0.004, 7.867], [-4.617, 2.662, 9.768], [-1.544, 2.671, 9.768], [-3.072, 0.004, 9.768], [-4.616, -0.884, 10.343], [-3.077, 1.779, 10.435], [-1.538, 4.444, 10.443], [-3.075, 1.776, 12.826], [-1.536, 4.441, 12.843], [-4.613, -0.894, 12.981], [-3.045, 0.035, 15.201], [-1.57, 2.654, 15.206], [-4.568, 2.62, 15.206], [-4.6, -0.897, 17.514], [-1.528, 4.434, 17.537], [-3.06, 1.763, 17.56], [-4.597, -2.632, 19.847], [-1.487, 2.633, 19.852], [-3.099, -0.025, 19.856], [-1.521, 4.428, 22.124], [-3.065, 1.768, 22.161], [-4.598, -0.904, 22.213]]}, "structure_relaxed_in_r2scan": {"lattice_angstrom": [[0.0, 5.329, 0.0], [-4.615, -2.664, 0.0], [1.553, 0.88, 39.251]], "species": ["Au", "Au", "Au", "Sn", "Au", "Au", "C", "C", "C", "Si", "Si", "Si", "C", "C", "C", "Si", "Si", "Si", "C", "C", "C", "Si", "Si", "Si", "C", "C", "C", "Si", "Si", "Si", "C", "C", "C", "Si", "Si", "Si", "C", "C", "C", "Si", "Si", "Si", "C", "C", "C", "Si", "Si", "Si", "C", "C", "C", "Si", "Si", "Si", "C", "C", "C", "Si", "Si", "Si", "Au", "Au", "Sn", "Au", "Au", "Au", "Au", "Sn", "Au", "Au", "Au", "Au", "Au", "Sn", "Au"], "cartesian_positions_angstrom": [[-4.531, -0.91, -14.805], [-3.108, 1.834, -14.798], [-1.546, 4.369, -14.816], [-1.558, 0.883, -12.524], [-4.616, 0.897, -12.513], [-3.081, -1.778, -12.494], [-4.615, 0.887, -10.35], [-3.076, 3.553, -10.338], [-1.539, 0.888, -10.336], [-1.539, 4.43, -9.775], [-3.085, 1.782, -9.774], [-4.606, -0.885, -9.777], [-1.539, -0.886, -7.87], [-3.079, 1.776, -7.87], [-0.004, 1.778, -7.871], [-1.54, 2.665, -7.245], [-4.617, -2.663, -7.245], [-3.079, 0.001, -7.245], [-3.077, 0.001, -5.345], [-0.001, 0.0, -5.346], [-1.539, 2.664, -5.345], [-0.0, 1.777, -4.724], [-1.539, 4.441, -4.724], [-3.078, 1.777, -4.724], [0.0, 1.776, -2.831], [-1.538, 4.441, -2.831], [-3.077, 1.776, -2.831], [-1.538, 0.888, -2.204], [-3.077, -1.776, -2.204], [0.0, 3.553, -2.204], [-1.538, 0.888, -0.317], [-3.077, -1.776, -0.317], [0.0, 3.553, -0.317], [-3.077, 0.0, 0.314], [0.0, 0.0, 0.314], [-1.538, 2.664, 0.314], [-3.077, 0.0, 2.206], [0.0, 0.0, 2.206], [-1.538, 2.664, 2.206], [-1.538, 0.888, 2.831], [-3.077, -1.776, 2.831], [0.0, 3.553, 2.831], [-1.539, 0.888, 4.726], [-3.078, -1.776, 4.726], [0.0, 3.554, 4.726], [-0.001, 1.777, 5.347], [-1.539, 4.441, 5.347], [-3.076, 1.777, 5.347], [-1.538, 4.441, 7.245], [-3.077, 1.776, 7.245], [-4.616, -0.888, 7.246], [-4.615, 2.662, 7.871], [-1.541, 2.667, 7.871], [-3.074, 0.001, 7.87], [-4.613, 2.658, 9.78], [-1.54, 2.667, 9.781], [-3.07, 0.0, 9.778], [-4.611, -0.89, 10.333], [-3.075, 1.773, 10.43], [-1.536, 4.442, 10.436], [-3.077, 1.778, 12.828], [-1.544, 4.438, 12.84], [-4.622, -0.884, 12.98], [-3.028, 0.025, 15.212], [-1.589, 2.663, 15.18], [-4.551, 2.605, 15.198], [-4.598, -0.887, 17.509], [-1.528, 4.426, 17.52], [-3.054, 1.762, 17.549], [-4.593, -2.635, 19.832], [-1.501, 2.634, 19.835], [-3.099, -0.017, 19.836], [-1.515, 4.436, 22.091], [-3.054, 1.778, 22.148], [-4.602, -0.905, 22.169]]}}], "run_times": ["structure search with the learned potential PET-MAD (75 atoms): 388 s on 16 vCPUs (AMD EPYC).", "r²SCAN relaxation in our DFT code (75 atoms): 162 s on 16 vCPUs (Intel Xeon).", "r²SCAN single point in our DFT code (75 atoms): 146 s on 16 vCPUs (Intel Xeon)."]}